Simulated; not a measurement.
{"formula": "K3LiP2O7", "space_group": "C222_1", "property": "electric field gradients and quadrupole couplings", "method": {"name": "r²SCAN", "program": "dft", "known_error": "In our tests on 74 crystals, 83 quadrupole couplings of various elements lay typically 10% from the measured ones, and within 25% four times in five, though small ones can be far off."}, "notes": ["The gradients are for atoms at rest. Vzz is the tensor's principal value of largest size. A coupling is the size of eQVzz/h, for the isotope's tabulated quadrupole moment Q (Stone, IAEA, INDC(NDS)-0833, 2021). A site's number counts its element's sites in the structure's order.", "The remaining notes are on the crystal's structure and ground state.", "The gap in r²SCAN is typically 20 to 30% too narrow, by our tests."], "caution": "Some of these results are doubtful; see the notes after them.", "values": {"sites": {"K1": {"Vzz_1e21_V_per_m2": -1.34, "asymmetry": 0.69, "isotope": "39K", "quadrupole_coupling_size_MHz": 1.95, "highest_NQR_line_MHz": 1.05}, "K2": {"Vzz_1e21_V_per_m2": 1.47, "asymmetry": 0.95, "isotope": "39K", "quadrupole_coupling_size_MHz": 2.14, "highest_NQR_line_MHz": 1.22}, "Li": {"Vzz_1e21_V_per_m2": 0.079, "asymmetry": 0.72, "Vzz_axis": "at 43° to its shortest bond (to O)", "isotope": "7Li", "quadrupole_coupling_size_MHz": 0.076, "highest_NQR_line_MHz": 0.041}, "P": {"Vzz_1e21_V_per_m2": 6.6, "asymmetry": 0.13}, "O1": {"Vzz_1e21_V_per_m2": 12.9, "asymmetry": 0.47, "isotope": "17O", "quadrupole_coupling_size_MHz": 7.99, "highest_NQR_line_MHz": 2.3}, "O2": {"Vzz_1e21_V_per_m2": 7.91, "asymmetry": 0.08, "isotope": "17O", "quadrupole_coupling_size_MHz": 4.89, "highest_NQR_line_MHz": 1.47}, "O3": {"Vzz_1e21_V_per_m2": 8.37, "asymmetry": 0.1, "isotope": "17O", "quadrupole_coupling_size_MHz": 5.18, "highest_NQR_line_MHz": 1.55}, "O4": {"Vzz_1e21_V_per_m2": 8.12, "asymmetry": 0.13, "isotope": "17O", "quadrupole_coupling_size_MHz": 5.02, "highest_NQR_line_MHz": 1.5}}}, "structure": {"cell": {"a": 6.051, "b": 9.304, "c": 13.319}, "sites": [["K", "4a", 0.1345, 0, 0], ["K", "8c", 0.1201, 0.3437, 0.1234], ["Li", "4b", 0, 0.9892, 0.25], ["P", "8c", 0.134, 0.3078, 0.8447], ["O", "4b", 0, 0.6223, 0.25], ["O", "8c", 0.0192, 0.3235, 0.5659], ["O", "8c", 0.1577, 0.1001, 0.3523], ["O", "8c", 0.1865, 0.1521, 0.8187]], "relaxed_in": "r²SCAN", "starting_structure": "a calculated one from the Materials Project"}, "ground_state": {"method": "r²SCAN", "program": "dft", "energy_above_hull_meV_per_atom": 0, "magnetic_order": "none"}, "notes_on_the_results": {"notes": ["Where the asymmetry is near 1, Vzz's sign and axis say little."]}, "run_times": {"this_property": ["r²SCAN single point with electric field gradients (26 atoms, 96 k-points): 10 s on 16 vCPUs (AMD EPYC)."]}}